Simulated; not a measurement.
{"formula": "Ba2YAlS5", "space_group": "Cmc2_1", "property": "refractive index and optical absorption", "method": {"name": "r²SCAN+rVV10 by independent particles, moved to HSE06's gap, without excitons, local fields, phonons or spin–orbit coupling", "program": "dft", "known_error": "In our tests on 54 crystals with direct gaps over 1.2 eV, it missed the refractive index measured below the gap by 3% on average, while Abbe numbers were about a quarter too high, and absorption near the edge was often only half the measured."}, "notes": ["The onsets share the error of HSE06's gap. In our tests on 150 semiconductors to which it gave 1 to 4 eV, HSE06 missed the measured gap by 0.3 eV on average, and was up to about 1 eV too narrow in ionic ones.", "Coordinates of k are in the reciprocal axes of the conventional cell.", "The remaining notes are on the crystal's structure and ground state.", "The gap in r²SCAN+rVV10 is typically 20 to 30% too narrow, by our tests."], "values": {"refractive_index_at_long_wavelengths": 2.21, "electronic_permittivity": 4.91, "refractive_index_at_589_nm": 2.3, "refractive_index_at_589_nm_by_polarisation": {"along a": 2.33, "along b": 2.29, "along c": 2.29}, "birefringence_at_long_wavelengths": 0.037, "birefringence_at_589_nm": 0.043, "abbe_number": 18, "onset_of_direct_absorption_at_1_per_μm_eV": 3.53, "onset_above_band_gap_eV": 0.51, "onset_of_direct_absorption_at_10_per_μm_eV": 4.61, "direct_absorption_at_589_nm_per_μm": 0, "efficiency_of_an_ideal_solar_cell_0.5_μm_thick_by_direct_absorption_percent": 1.4}, "structure": {"cell": {"a": 4.031, "b": 17.928, "c": 12.94}, "sites": [["Ba", "4a", 0, 0.1174, 0], ["Ba", "4a", 0, 0.1299, 0.3568], ["Y", "4a", 0, 0.2037, 0.6562], ["Al", "4a", 0, 0.4431, 0.258], ["S", "4a", 0, 0.042, 0.6654], ["S", "4a", 0, 0.2963, 0.0182], ["S", "4a", 0, 0.3196, 0.3042], ["S", "4a", 0, 0.349, 0.6761], ["S", "4a", 0, 0.498, 0.9069]], "relaxed_in": "r²SCAN+rVV10", "starting_structure": "a calculated one from the Alexandria database"}, "ground_state": {"method": "r²SCAN+rVV10", "program": "dft", "energy_above_hull_meV_per_atom": 24, "magnetic_order": "none"}, "notes_on_the_results": {"notes": ["Every transition is moved up by 0.60 eV, which makes the least direct gap 3.17 eV, as in HSE06. The band gap in HSE06 is 3.02 eV, and without phonons nothing is absorbed between the two.", "The transition across r²SCAN+rVV10's least direct gap, at a point near k = (0, 0.77, 0), is weak: its Kane energy 2|p|²/m is 0.17 eV, as a mean over polarisations (0.50 along a, 0.00 along b and 0.00 along c). The first transition at that point whose mean Kane energy is 1 eV or more lies 0.68 eV higher.", "Direct absorption that is under 1 per μm, but can still matter in a thick piece, begins at the least direct gap of 3.17 eV.", "Some polarisation reaches 1 per μm at 3.45 eV, and at 3.64 eV all of them do, a spread of 0.19 eV. By axis, it is first reached at 3.45 eV along a, 3.49 eV along b and 3.64 eV along c.", "Up to 10 eV, the mean ε₂, smoothed, has peaks of 5.4 at 5.1 eV and 9.3 at 7.1 eV.", "Sunlight (AM1.5G) offers 1.8 mA/cm² above the band gap of 3.02 eV, of which a film 500 nm thick on a mirror, with no reflection at its front, absorbs 0.6 by direct transitions. With only the radiative loss of a perfect absorber with that gap, a film's efficiency would be 1.4%."]}, "run_times": {"this_property": ["HSE06 single point with band energies (18 atoms, 20 k-points, bands at 4 k-points): 37 s on 16 vCPUs (AMD EPYC).", "r²SCAN+rVV10 single point with independent-particle optics, 2 runs (18 atoms, 81 k-points): 28 s (1 k-point for the optics, 67 empty bands) and 4.1 min (115 empty bands) on 16 vCPUs (AMD EPYC).", "Together these used 83 vCPU-minutes."]}}